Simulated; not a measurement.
{"formula": "V(SO4)2", "space_group": "C2/m", "property": "effective masses", "method": {"name": "r²SCAN+U+rVV10 without spin–orbit coupling or phonons, as the bare bands' conductivity masses, averaged over each edge's carriers at 300 K", "program": "The DFT code and BoltzTraP2 26.3.1"}, "notes": ["A carrier's mass is the harmonic mean over directions.", "The distance to the next band is the least at one k-point, among the states within 0.1 eV of the edge.", "A density-of-states mass is that of one band with both spins which would hold as many carriers.", "The moments are held in their order, which a real crystal may have lost at 300 K. Another order, even of nearly the same energy, can halve or double a heavy mass.", "Values are capped at 50 mₑ. A heavier mass is only rough, and the interpolation's noise can make it far too light.", "These masses can depend strongly on the U, and with the same U two codes differed by a quarter in one of our tests. Real carriers in such a crystal may hop as small polarons, which are left out.", "Coordinates of k are in the reciprocal axes of the conventional cell.", "The remaining notes are on the crystal's structure and ground state.", "r²SCAN+U+rVV10 can choose the wrong magnetic order, or give one to a crystal that really has none.", "A U can give moments to a compound with one d electron that really has none, as it does the metal SrVO₃, and VO₂, whose ions really pair."], "caution": "Some of these results are doubtful; see the notes after them.", "values": {"electron_mass_mₑ": 2.6, "electron_masses_by_direction_mₑ": {"along c": 0.88, "normal to the bc plane": "over 50", "along b": "over 50"}, "electron_density_of_states_mass_mₑ": 7.5, "effective_density_of_conduction_states_at_300_K_per_cm3": 5.2e+20, "conduction_bottom_at": "Γ", "distance_to_the_next_conduction_band_of_its_spin_eV": 0.6, "distance_to_the_conduction_bottom_of_the_other_spin_eV": 0.98, "hole_mass_mₑ": 22, "hole_masses_by_direction_mₑ": {"at 27° from [10−1]": 13, "at 10° from [101]": 27, "along b": 45}, "hole_density_of_states_mass_mₑ": 20, "effective_density_of_valence_states_at_300_K_per_cm3": 2.2e+21, "valence_top_at": "near k = (0, 0.29, 0)", "distance_to_the_next_valence_band_of_its_spin_eV": 0.03, "distance_to_the_valence_top_of_the_other_spin_eV": 0.16}, "structure": {"cell": {"a": 9.191, "b": 6.614, "c": 4.558, "beta": 99.3}, "sites": [["V", "2a", 0, 0, 0], ["S", "4i", 0.1989, 0, 0.6601], ["O", "4i", 0.1552, 0, 0.3265], ["O", "4i", 0.3542, 0, 0.7375], ["O", "8j", 0.1191, 0.1747, 0.7811]], "relaxed_in": "r²SCAN+U+rVV10 (U = 1 eV on V)", "starting_structure": "a calculated one from the Alexandria database"}, "ground_state": {"method": "r²SCAN+U+rVV10", "program": "dft", "energy_above_hull_meV_per_atom": 70, "magnetic_order": "ferromagnetic", "kind_of_order_is_decided_in_this_method": false}, "notes_on_the_results": {"notes": ["Electrons, whose edge lies at Γ: 0.88 mₑ along c, 420 normal to the bc plane and 580 along b, with a harmonic mean of 2.63. Their density-of-states mass, that of one band with both spins which would hold as many carriers as all their valleys do, is 7.53 mₑ. At the edge's own wavevector, the next band of its spin lies 0.73 eV higher. Among the states within 0.1 eV of the edge, that vertical distance falls to about 0.60 eV. The other spin's edge lies about 0.98 eV higher.", "The valence band comes within 0.02 eV of its top at Γ too.", "The gap of these bands, 1.65 eV, is well under HSE06's, 3.04, but HSE06 can overstate the gaps of such compounds, so either may be the nearer.", "The remaining notes are on the crystal's structure and ground state.", "The crystal lies 70 meV per atom above another structure of this formula, one from the Materials Project in space group Pbca.", "The magnetic order is undecided, since the lowest states are too close to rank with confidence.", "The gap depends on the order: in r²SCAN+U+rVV10 and on the same k-points, another state, with opposed spins and no net moment, has a gap that is 0.22 eV wider."], "on_the_method": {"known_error": "We have no test on magnets or on bands as narrow as its holes', whose masses depend strongly on the functional and the U, and whose real carriers often hop as small polarons."}}, "run_times": {"this_property": ["r²SCAN+U+rVV10 single point with band energies, 6 runs (11 atoms, 288 k-points, spin-polarised): from 11 s (bands at 1 k-point) to 22 s (bands at 320 k-points) on 16 vCPUs (AMD EPYC), summing to 1.7 min.", "BoltzTraP2, band interpolation and Boltzmann transport (11 atoms, 10 bands, 634 irreducible k-points): 12 s on 4 vCPUs (AMD EPYC).", "Together these used 28 vCPU-minutes."]}}